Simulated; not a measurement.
{"formula": "C17H16Cl3N3O", "space_group": "P-1", "property": "orbital make-up of the electronic states", "method": {"name": "r²SCAN+rVV10, with Löwdin's projections of the states", "program": "our DFT code", "known_error": "In our tests on 61 crystals, our DFT code and VASP agreed within 0.05 eV on a centre and 1 point on a share nine times in ten, but another choice of orbitals often changes a share by 10 to 60% of itself, and typically moves a centre by 0.1 eV, or by 0.3 for an early metal's d and 0.7 for a metal's p."}, "notes": ["Our DFT code projects the states on free atoms' orbitals, made orthogonal by Löwdin's method, and our own script averages over energy, so counts and shares are approximate.", "A shell's centre is the mean energy of the middle 80% of its filled states, over all its element's atoms, and its marks are the means around their 10% and 90% points. Its count includes its share of the bonds, so a formally empty shell has one too.", "Energies are from the valence-band top, and states are counted down to −12 eV. A shell may have gaps between its marks, so its centre is a mean and needn't be a level. Weight in a distant band can pull a mark far out, and the centre too.", "The shares of the highest filled and the lowest empty state are means over any states that are degenerate with them. Those within 0.3 eV can differ, since a flatter band nearby can outweigh that state.", "The rest of the states lies in shells that aren't named, such as most elements' outer s, or in no orbital, as between the atoms.", "The remaining notes are on the crystal's structure and ground state.", "In a crystal of molecules, the gap in r²SCAN+rVV10 was typically 35 to 45% narrower than by G₀W₀ in our tests."], "caution": "Some of these results are doubtful; see the notes after them.", "structure": {"cell": {"a": 7.574, "b": 9.299, "c": 12.61, "alpha": 94.75, "beta": 92.74, "gamma": 107.6}, "sites": [["C", "2i", 0.0006, 0.2018, 0.0648], ["C", "2i", 0.0831, 0.6346, 0.3237], ["C", "2i", 0.0953, 0.4898, 0.3218], ["C", "2i", 0.1384, 0.7214, 0.2391], ["C", "2i", 0.1481, 0.4214, 0.2301], ["C", "2i", 0.1482, 0.3049, 0.0061], ["C", "2i", 0.166, 0.2703, 0.2375], ["C", "2i", 0.1858, 0.5019, 0.1384], ["C", "2i", 0.1905, 0.6551, 0.149], ["C", "2i", 0.2002, 0.1083, 0.3829], ["C", "2i", 0.2655, 0.2404, 0.3318], ["C", "2i", 0.2993, 0.0878, 0.4729], ["C", "2i", 0.3257, 0.3342, 0.8501], ["C", "2i", 0.4319, 0.3498, 0.3724], ["C", "2i", 0.4656, 0.1964, 0.5119], ["C", "2i", 0.4679, 0.673, 0.539], ["C", "2i", 0.4744, 0.9484, 0.8406], ["H", "2i", 0.0733, 0.904, 0.9831], ["H", "2i", 0.0581, 0.4256, 0.3895], ["H", "2i", 0.0707, 0.0234, 0.3533], ["H", "2i", 0.0954, 0.7388, 0.9075], ["H", "2i", 0.1048, 0.1411, 0.8842], ["H", "2i", 0.1353, 0.8373, 0.2431], ["H", "2i", 0.2323, 0.7191, 0.0815], ["H", "2i", 0.2466, -0.014, 0.5124], ["H", "2i", 0.2707, 0.4184, 0.8166], ["H", "2i", 0.3522, 0.2601, 0.7854], ["H", "2i", 0.3381, 0.588, 0.5097], ["H", "2i", 0.3877, 0.0166, 0.1881], ["H", "2i", 0.4546, 0.3948, 0.8978], ["H", "2i", 0.4834, 0.4524, 0.3333], ["H", "2i", 0.4572, 0.8215, 0.4183], ["H", "2i", 0.4531, 0.0299, 0.9017], ["O", "2i", 0.108, 0.0279, 0.1531], ["N", "2i", 0.0943, 0.1636, 0.1585], ["N", "2i", 0.1944, 0.2427, 0.9164], ["N", "2i", 0.2278, 0.4465, 0.0415], ["Cl", "2i", 0.0094, 0.2906, 0.5692], ["Cl", "2i", 0.3081, 0.9274, 0.7314], ["Cl", "2i", 0.4506, 0.7749, 0.8973]], "relaxed_in": "r²SCAN+rVV10", "starting_structure": "a measured one from the Crystallography Open Database"}, "values": {"filled_shells": {"C 2p": {"electrons_per_atom": 2.8, "centre_eV": -5.34, "lower_mark_eV": -9.6, "upper_mark_eV": -1.4}, "H 1s": {"electrons_per_atom": 0.7, "centre_eV": -6.17, "lower_mark_eV": -10.4, "upper_mark_eV": -3.2}, "O 2p": {"electrons_per_atom": 4.6, "centre_eV": -3.15, "lower_mark_eV": -8.2, "upper_mark_eV": -0.4}, "N 2p": {"electrons_per_atom": 3.2, "centre_eV": -4.96, "lower_mark_eV": -9.5, "upper_mark_eV": -0.5}, "Cl 3p": {"electrons_per_atom": 5.1, "centre_eV": -3.56, "lower_mark_eV": -6.8, "upper_mark_eV": -2.2}}, "shares_within_0.3_eV_of_the_valence_band_top_percent": {"C 2p": 41, "N 2p": 39, "O 2p": 9, "Cl 3p": 6, "H 1s": 3, "the rest": 3}, "shares_within_0.3_eV_of_the_conduction_band_bottom_percent": {"C 2p": 62, "N 2p": 22, "O 2p": 10, "H 1s": 1, "the rest": 5}, "shares_of_the_highest_filled_state_percent": {"C 2p": 40, "N 2p": 40, "O 2p": 9, "Cl 3p": 7, "H 1s": 2, "the rest": 3}, "shares_of_the_lowest_empty_state_percent": {"C 2p": 62, "N 2p": 21, "O 2p": 9, "H 1s": 1, "the rest": 6}}, "ground_state": {"method": "r²SCAN+rVV10", "program": "our DFT code", "energy_above_hull_meV_per_atom": 343, "magnetic_order": "none"}, "notes_on_the_results": {"notes": ["What a shell has below the lowest energy that is counted, as in the 2s bands of N, O and F, is left out, so its count can be short. That limit may run through a band here, so the marks and centres of H 1s may depend on it.", "The remaining notes are on the crystal's structure and ground state.", "Its volume ends 5% smaller than in the measured structure from which it began. The calculation leaves out thermal and zero-point expansion."]}, "run_times": {"this_property": ["Our DFT code, r²SCAN+rVV10 single point with density of states (80 atoms, 36 k-points, 280-point k-mesh for the density of states): 9.4 min on 16 vCPUs (Intel Xeon)."]}}